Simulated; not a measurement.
{"formula": "Sr5Cr5O14", "space_group": "R-3m", "property": "magnetocrystalline anisotropy and orbital moments", "method": {"name": "r²SCAN with spin–orbit coupling, by second variation with a local stand-in for r²SCAN's exchange–correlation kernel in the spins' response", "program": "dft", "known_error": "On 20 ferromagnetic metals in our tests, given their measured structures and orders, it had the measured easy direction for 15 and the anisotropy constant within a factor of two for 10, but another order can reverse its sign."}, "notes": ["These values belong to the calculated collinear order, which may well not be the real one, and another order would have others.", "The finest k-mesh has 1,568 points, with 167 empty bands and a smearing of 0.1 eV.", "The remaining notes are on the crystal's structure and ground state.", "r²SCAN+U can choose the wrong magnetic order, or give one to a crystal that really has none."], "caution": "The crystal's structure or ground state is in some doubt; see the notes after the results.", "values": {"anisotropy_constant_MJ_per_m3": null}, "structure": {"cell": {"a": 5.503, "c": 34.543}, "sites": [["Sr", "3a", 0, 0, 0], ["Sr", "6c", 0, 0, 0.1929], ["Sr", "6c", 0, 0, 0.4098], ["Cr", "3b", 0, 0, 0.5], ["Cr", "6c", 0, 0, 0.1015], ["Cr", "6c", 0, 0, 0.2901], ["O", "6c", 0, 0, 0.3389], ["O", "18h", 0.1643, 0.8357, 0.9369], ["O", "18h", 0.1663, 0.8337, 0.133]], "relaxed_in": "r²SCAN+U (U = 1 eV on Cr)", "starting_structure": "a calculated one from the Materials Cloud three-dimensional crystals database, as copied in the data set Massive Atomic Diversity"}, "ground_state": {"method": "r²SCAN+U", "program": "dft", "energy_above_hull_meV_per_atom": 19, "magnetic_order": "ferrimagnetic", "kind_of_order_is_decided_in_this_method": false}, "notes_on_the_results": {"notes": ["None of the figures below is given as a value, since it is an oxide or a halide that comes out as a metal, which is often false and then spoils the anisotropy.", "Spin–orbit coupling is added to the collinear state by second variation. In r²SCAN the spin moments within atomic spheres are Cr1 2.16, Cr2 −2.25, Cr3 1.16 μB. This calculation leaves out the U, so its moments and gap differ from the ground state's.", "The easy axis comes out as c. Spins at right angles to it, along a, cost 0.0077 meV per magnetic atom more, so K = 0.0203 MJ/m³, to within about 0.0037 from the k-points and their smearing.", "Orbital moments within atomic spheres, in second variation, with the spins along c and then along a, and positive where parallel to the atom's spin: Cr1 −0.031 and −0.034; Cr2 −0.026 and −0.026; Cr3 −0.029 and −0.021 μB.", "In the calculated order, spins are opposed in all of the Cr2–Cr3 pairs at 3.76 Å and in all of the Cr1–Cr2 pairs at 3.89 Å. An element's sites are numbered as they come in the structure. The real crystal's pattern can be another.", "The remaining notes are on the crystal's structure and ground state.", "The ground state's Fermi level lies about 0.1 eV below a gap of about 1.8 eV, with 1 hole between them for every 24 atoms. A functional without exact exchange, or a high symmetry, can spread out a carrier that the real crystal traps.", "The crystal comes out as a metal with its U, which suits insulators: a U favours moments, and an order of charges or orbitals that would open a gap can be missed."]}, "run_times": {"this_property": ["r²SCAN single point with force-theorem magnetic anisotropy, 2 runs (24 atoms, 196 k-points, spin-polarised): 59 s and 3.2 min (1,568-point k-mesh for the non-self-consistent bands) on 16 vCPUs (AMD EPYC).", "pymatgen, Ewald sums of magnetic dipoles: 1 s on 4 vCPUs (AMD EPYC).", "Together these used 67 vCPU-minutes."]}}